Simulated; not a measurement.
{"material": "amorphous Al₂Hf₂O₇ on GaAs", "family": "amorphous insulators on silicon, germanium and other cubic channels", "design": {"channel": "GaAs", "host": "Hf", "guest": "Al", "share": 0.5, "nitrogen": 0}, "what": "one periodic stack of amorphous Al₂Hf₂O₇ and GaAs(001), with two interfaces", "formula": "Al26Ga48Hf26As40O103", "method": "A stack is periodic, with two abrupt interfaces on GaAs(001), and has no native oxide, interlayer, hydrogen or fixed charge. Both of the channel's faces end in Ga. The insulator has just enough extra anions to take the electrons of the faces' cut bonds. The insulator was melted and quenched between the faces by the learned potential PET-MAD, with every mass set to 25 u, under restraints that keep the channel whole, its back bonds free of anions, the anions apart and the film unpolarised. Then r²SCAN relaxed it for up to about eight steps at one k-point, with the channel's inner planes held, and lined up the two sides by the potentials at their atoms. The insulator's edges are medians over 6 cells of the glass alone, which PET-MAD quenched and r²SCAN relaxed. They are from PBE0 with 1/ε∞ of exact exchange, in one snapshot of PET-MAD's zero-point and 300 K vibrations. The channel's edges are HSE06's at r²SCAN's lattice, with the valence edge raised as spin–orbit coupling raises r²SCAN's. The code is our DFT code, but for the channel's lattice and spin–orbit shift and the glass's ε∞, which are VASP's.", "check_against_measurements": {"summary": "This method failed its check, against internal photoemission from one group on 12 channels and photoemission from seven groups on silicon. Between channels, a change in the insulator's conduction edge over the channel's valence edge was 0.68 eV off (root mean square), where 0.5 was allowed and predicting no change gives 0.70. A change of insulator was 0.69 eV off for electrons, against 0.64, and 0.87 for holes, against 0.92. Without silica, both were about twice as far off as predicting no change. Against internal photoemission, the conduction edges of insulators other than silica lay 0.5 eV too low on silicon, on average, and 0.5 eV too high on germanium. Barriers for holes were 0.7 eV too high on average, and Al₂O₃'s and HfO₂'s on silicon 0.9 to 2.3 eV too high. Nine of the alloy channels weren't compared, SiGe among them. The channel's gap, which the barrier for electrons subtracts, is unchecked, as are the density, the permittivity and the bonds.", "properties": {}}, "caveats": ["The potential feels no long-range field, and it sets where the ions near the interface end up, and so the interface's dipole. Melting eight pairs again in r²SCAN moved their mean barriers by up to 0.7 eV, and the standard errors leave that out.", "A stack has a gap if r²SCAN gives it over 0.3 eV at its one k-point. The others are averaged in, and the mean is unsound if they are the majority.", "By our own rule, a cell is partly crystallised if its cations' strongest Bragg peak is over half a perfect crystal's. Glassy ones have 0.15 to 0.4 of it, and some lie between.", "The hybrid's gaps of these glasses can miss those of real films by about 2 eV either way. Silica's is 9.9 eV against a measured 8.9 (Afanas'ev and Stesmans, 2000)."], "against_photoemission": "This very pair wasn't compared. In the check's Al₂O₃ on GaAs, the insulator's conduction edge over the channel's valence edge is 0.12 eV below one group's measured value, and the barrier for holes is 1.19 eV above what follows from that group's gap of the insulator. In the check's AlLaO₃ on GaAs, the insulator's conduction edge over the channel's valence edge is 0.48 eV above one group's measured value, and the barrier for holes is 0.13 eV below what follows from that group's gap of the insulator. This design may miss by another amount.", "this_stack": {"electron_barrier_ev": 2.248, "hole_barrier_ev": 3.163, "r2scan_gap_at_one_k_point_ev": 1.74}, "mean_of_all_stacks": {"electron_barrier_ev": 2.198, "hole_barrier_ev": 3.213, "percent_with_a_gap": 100.0}, "partly_crystallised": false, "strongest_bragg_peak_of_the_cations": 0.237, "mean_atom_of_the_channel_faces": {"bonds_to_insulator_anions": 2.125, "bonds_to_insulator_cations": 0.25, "bonds_along_the_face": 0.0, "share_with_under_four_bonds": 0.0}, "largest_force_left_ev_angstrom": 0.073, "quench_ps": 13.8, "structure_from_learned_potential": {"lattice_angstrom": [[11.336, 0.0, 0.0], [0.0, 11.336, 0.0], [0.0, 0.0, 31.313]], "sites_fractional": [["Ga", 0.9833, 0.9838, 0.4527], ["Ga", 0.2286, 0.2237, 0.4517], ["Ga", 0.0047, 0.4928, 0.4542], ["Ga", 0.2707, 0.7689, 0.4562], ["Ga", 0.5262, 0.9697, 0.4697], ["Ga", 0.7613, 0.289, 0.4442], ["Ga", 0.5473, 0.5417, 0.4542], ["Ga", 0.7663, 0.7542, 0.4422], ["As", 0.1288, 0.3719, 0.4081], ["As", 0.3928, 0.1192, 0.4165], ["As", 0.1284, 0.8749, 0.4099], ["As", 0.38, 0.6262, 0.4133], ["As", 0.6212, 0.3936, 0.4032], ["As", 0.8693, 0.1272, 0.4086], ["As", 0.6222, 0.8764, 0.4066], ["As", 0.8922, 0.6219, 0.4044], ["Ga", 0.9999, 0.2479, 0.3629], ["Ga", 0.2578, 0.0063, 0.3658], ["Ga", 0.0076, 0.7536, 0.3615], ["Ga", 0.2529, 0.4989, 0.3639], ["Ga", 0.4947, 0.2483, 0.364], ["Ga", 0.7482, 0.0028, 0.3625], ["Ga", 0.4979, 0.751, 0.3627], ["Ga", 0.7578, 0.5077, 0.36], ["As", 0.125, 0.125, 0.3168], ["As", 0.375, 0.375, 0.3168], ["As", 0.125, 0.625, 0.3168], ["As", 0.375, 0.875, 0.3168], ["As", 0.625, 0.125, 0.3168], ["As", 0.875, 0.375, 0.3168], ["As", 0.625, 0.625, 0.3168], ["As", 0.875, 0.875, 0.3168], ["Ga", 0.0, 0.0, 0.2715], ["Ga", 0.25, 0.25, 0.2715], ["Ga", 0.0, 0.5, 0.2715], ["Ga", 0.25, 0.75, 0.2715], ["Ga", 0.5, 0.0, 0.2715], ["Ga", 0.75, 0.25, 0.2715], ["Ga", 0.5, 0.5, 0.2715], ["Ga", 0.75, 0.75, 0.2715], ["As", 0.125, 0.375, 0.2263], ["As", 0.375, 0.125, 0.2263], ["As", 0.125, 0.875, 0.2263], ["As", 0.375, 0.625, 0.2263], ["As", 0.625, 0.375, 0.2263], ["As", 0.875, 0.125, 0.2263], ["As", 0.625, 0.875, 0.2263], ["As", 0.875, 0.625, 0.2263], ["Ga", 0.0, 0.25, 0.181], ["Ga", 0.25, 0.0, 0.181], ["Ga", 0.0, 0.75, 0.181], ["Ga", 0.25, 0.5, 0.181], ["Ga", 0.5, 0.25, 0.181], ["Ga", 0.75, 0.0, 0.181], ["Ga", 0.5, 0.75, 0.181], ["Ga", 0.75, 0.5, 0.181], ["As", 0.125, 0.125, 0.1358], ["As", 0.375, 0.375, 0.1358], ["As", 0.125, 0.625, 0.1358], ["As", 0.375, 0.875, 0.1358], ["As", 0.625, 0.125, 0.1358], ["As", 0.875, 0.375, 0.1358], ["As", 0.625, 0.625, 0.1358], ["As", 0.875, 0.875, 0.1358], ["Ga", 0.9985, 0.0048, 0.0929], ["Ga", 0.2464, 0.25, 0.0894], ["Ga", 0.0039, 0.5041, 0.0883], ["Ga", 0.2441, 0.754, 0.0906], ["Ga", 0.4971, 0.0048, 0.0889], ["Ga", 0.7443, 0.2537, 0.092], ["Ga", 0.5094, 0.4939, 0.0899], ["Ga", 0.7439, 0.7508, 0.0883], ["As", 0.1361, 0.3817, 0.0426], ["As", 0.3693, 0.1298, 0.0401], ["As", 0.116, 0.8879, 0.0448], ["As", 0.3772, 0.6245, 0.0514], ["As", 0.6287, 0.3651, 0.0411], ["As", 0.8809, 0.1382, 0.0504], ["As", 0.6126, 0.8782, 0.041], ["As", 0.8761, 0.6314, 0.0423], ["Ga", 0.9837, 0.2788, 0.0027], ["Ga", 0.253, 0.9915, 0.9951], ["Ga", 0.9741, 0.7861, 0.9992], ["Ga", 0.2863, 0.4964, 0.9987], ["Ga", 0.4698, 0.2718, 0.9913], ["Ga", 0.7666, 0.002, 0.0096], ["Ga", 0.45, 0.7659, 0.0009], ["Ga", 0.7761, 0.482, 0.9991], ["Hf", 0.9755, 0.5424, 0.6336], ["O", 0.239, 0.0657, 0.9379], ["O", 0.4118, 0.4163, 0.9716], ["O", 0.2325, 0.184, 0.7913], ["O", 0.6521, 0.0665, 0.63], ["O", 0.6075, 0.6645, 0.886], ["Hf", 0.9816, 0.9159, 0.8422], ["O", 0.1234, 0.4641, 0.6633], ["O", 0.8089, 0.281, 0.8984], ["Al", 0.685, 0.2185, 0.6269], ["O", 0.0145, 0.8942, 0.6071], ["O", 0.3057, 0.3788, 0.8454], ["O", 0.009, 0.4037, 0.5972], ["O", 0.8978, 0.3956, 0.9724], ["O", 0.9911, 0.0056, 0.9006], ["O", 0.438, 0.2927, 0.5308], ["Al", 0.8413, 0.9638, 0.9251], ["Hf", 0.8983, 0.0649, 0.6201], ["O", 0.4007, 0.7338, 0.8219], ["O", 0.7953, 0.0233, 0.5695], ["Hf", 0.1092, 0.3033, 0.6318], ["Hf", 0.428, 0.769, 0.8885], ["O", 0.2449, 0.2732, 0.6869], ["Hf", 0.9552, 0.3565, 0.9058], ["O", 0.9794, 0.3877, 0.84], ["O", 0.3026, 0.8372, 0.9816], ["O", 0.0145, 0.7396, 0.8489], ["O", 0.9695, 0.9994, 0.5137], ["Hf", 0.7057, 0.7534, 0.7691], ["Hf", 0.5919, 0.2036, 0.7353], ["Hf", 0.9611, 0.5578, 0.8218], ["O", 0.6809, 0.6395, 0.4752], ["O", 0.6661, 0.0444, 0.7108], ["Al", 0.3633, 0.1524, 0.5441], ["Hf", 0.8301, 0.0621, 0.7446], ["O", 0.6276, 0.6548, 0.5684], ["Al", 0.9671, 0.7027, 0.9016], ["Al", 0.1522, 0.7422, 0.6905], ["O", 0.887, 0.4771, 0.7677], ["O", 0.5869, 0.8714, 0.5878], ["O", 0.1076, 0.1209, 0.4657], ["O", 0.366, 0.4975, 0.7624], ["O", 0.4731, 0.23, 0.7887], ["O", 0.7377, 0.8414, 0.6506], ["O", 0.56, 0.83, 0.7518], ["O", 0.2742, 0.0732, 0.6467], ["Al", 0.4549, 0.815, 0.6127], ["O", 0.4587, 0.9914, 0.8067], ["O", 0.8051, 0.6633, 0.8211], ["O", 0.8778, 0.3961, 0.4707], ["Hf", 0.2602, 0.4645, 0.7082], ["O", 0.573, 0.2855, 0.658], ["O", 0.451, 0.0353, 0.5223], ["O", 0.8183, 0.8788, 0.7433], ["Hf", 0.4764, 0.3114, 0.8509], ["O", 0.0677, 0.6552, 0.5772], ["O", 0.0645, 0.8169, 0.7299], ["O", 0.2709, 0.3043, 0.5997], ["Hf", 0.0711, 0.1403, 0.5282], ["O", 0.3892, 0.5752, 0.8857], ["Hf", 0.9293, 0.3364, 0.7294], ["O", 0.8561, 0.867, 0.469], ["O", 0.6588, 0.8372, 0.8293], ["O", 0.6776, 0.5388, 0.9599], ["O", 0.8491, 0.9907, 0.8114], ["Al", 0.7167, 0.7635, 0.5962], ["Al", 0.6844, 0.5749, 0.5266], ["O", 0.049, 0.7542, 0.9461], ["O", 0.149, 0.5312, 0.82], ["Al", 0.3236, 0.9034, 0.5286], ["O", 0.0273, 0.2216, 0.9498], ["Hf", 0.6061, 0.0455, 0.5656], ["Hf", 0.8902, 0.8115, 0.6881], ["O", 0.2317, 0.2535, 0.5178], ["O", 0.8406, 0.8068, 0.8972], ["O", 0.5403, 0.5032, 0.5143], ["Hf", 0.1448, 0.1898, 0.7323], ["Al", 0.4374, 0.8469, 0.7843], ["Al", 0.4726, 0.5754, 0.569], ["O", 0.7509, 0.4506, 0.548], ["O", 0.8026, 0.6771, 0.7178], ["O", 0.664, 0.9766, 0.5069], ["O", 0.6391, 0.5363, 0.6642], ["O", 0.1181, 0.9489, 0.809], ["Al", 0.1608, 0.9058, 0.7587], ["Al", 0.956, 0.761, 0.5842], ["Hf", 0.6563, 0.0165, 0.8304], ["Al", 0.7282, 0.7337, 0.8638], ["O", 0.2305, 0.0328, 0.5459], ["O", 0.397, 0.4209, 0.6697], ["Al", 0.8196, 0.9338, 0.5206], ["Hf", 0.3453, 0.9686, 0.6943], ["O", 0.4576, 0.9398, 0.9007], ["Hf", 0.3306, 0.5569, 0.827], ["Al", 0.2113, 0.7334, 0.9474], ["O", 0.9426, 0.2468, 0.5352], ["Al", 0.5877, 0.3477, 0.5414], ["O", 0.4388, 0.1269, 0.7032], ["O", 0.3055, 0.5288, 0.5479], ["O", 0.2596, 0.7772, 0.8979], ["O", 0.2285, 0.8554, 0.6613], ["O", 0.4838, 0.8928, 0.6629], ["Hf", 0.3894, 0.2264, 0.6478], ["Hf", 0.1493, 0.3323, 0.8223], ["Al", 0.5345, 0.4418, 0.6457], ["O", 0.2414, 0.6322, 0.7078], ["Hf", 0.1852, 0.9631, 0.609], ["O", 0.8523, 0.6735, 0.6158], ["Hf", 0.6697, 0.1864, 0.9148], ["O", 0.0228, 0.6963, 0.6655], ["O", 0.4388, 0.1326, 0.5945], ["O", 0.5085, 0.468, 0.8236], ["O", 0.7802, 0.2461, 0.7236], ["Al", 0.5208, 0.4836, 0.7685], ["O", 0.6226, 0.5971, 0.7591], ["O", 0.8687, 0.899, 0.9778], ["O", 0.229, 0.7655, 0.5158], ["O", 0.3929, 0.867, 0.4788], ["O", 0.4958, 0.1626, 0.9451], ["O", 0.3339, 0.8772, 0.5845], ["O", 0.7379, 0.0236, 0.887], ["O", 0.6905, 0.1256, 0.7827], ["O", 0.1867, 0.0251, 0.7239], ["Hf", 0.7323, 0.5151, 0.7142], ["Al", 0.8306, 0.3412, 0.5217], ["Hf", 0.5385, 0.5347, 0.9245], ["O", 0.2079, 0.5893, 0.9633], ["O", 0.5683, 0.3613, 0.9035], ["O", 0.6951, 0.2807, 0.4984], ["O", 0.9775, 0.1693, 0.7591], ["O", 0.0674, 0.1218, 0.6007], ["O", 0.9024, 0.9992, 0.6814], ["Al", 0.6332, 0.9524, 0.6668], ["O", 0.5172, 0.4352, 0.5899], ["O", 0.6027, 0.3841, 0.7379], ["O", 0.0977, 0.2368, 0.876], ["Al", 0.1725, 0.6238, 0.5355], ["O", 0.7582, 0.0831, 0.9587], ["O", 0.8362, 0.2196, 0.631], ["Al", 0.0999, 0.1225, 0.915], ["O", 0.5909, 0.1667, 0.859], ["O", 0.1202, 0.3659, 0.7548], ["Al", 0.3703, 0.1214, 0.8092], ["O", 0.8279, 0.8019, 0.5538], ["O", 0.3137, 0.8675, 0.7503], ["O", 0.4285, 0.6673, 0.6098], ["O", 0.881, 0.4558, 0.6811], ["Al", 0.3907, 0.0753, 0.9117], ["O", 0.0254, 0.2423, 0.6843], ["O", 0.6449, 0.2287, 0.5732], ["O", 0.9417, 0.5507, 0.8922], ["O", 0.3638, 0.1585, 0.8647], ["O", 0.0978, 0.557, 0.494], ["Al", 0.31, 0.3724, 0.5487], ["O", 0.4694, 0.6954, 0.9496]]}, "structure_after_r2scan": {"lattice_angstrom": [[11.336, 0.0, 0.0], [0.0, 11.336, 0.0], [0.0, 0.0, 31.313]], "sites_fractional": [["Ga", 0.9864, 0.9808, 0.4528], ["Ga", 0.2187, 0.2242, 0.4518], ["Ga", 0.0081, 0.4913, 0.4516], ["Ga", 0.269, 0.7639, 0.4558], ["Ga", 0.5223, 0.9692, 0.4685], ["Ga", 0.7636, 0.2887, 0.446], ["Ga", 0.5499, 0.5363, 0.4551], ["Ga", 0.7637, 0.7512, 0.4417], ["As", 0.1279, 0.3692, 0.4054], ["As", 0.3886, 0.1205, 0.4175], ["As", 0.1286, 0.8705, 0.4095], ["As", 0.3811, 0.6216, 0.4139], ["As", 0.622, 0.3893, 0.4037], ["As", 0.8671, 0.1237, 0.4099], ["As", 0.6206, 0.874, 0.4062], ["As", 0.8904, 0.6201, 0.404], ["Ga", 0.996, 0.2451, 0.3628], ["Ga", 0.2569, 0.0045, 0.3663], ["Ga", 0.0061, 0.7523, 0.3613], ["Ga", 0.2533, 0.4985, 0.3635], ["Ga", 0.4932, 0.2464, 0.3645], ["Ga", 0.7472, 0.0014, 0.3626], ["Ga", 0.4962, 0.7482, 0.3628], ["Ga", 0.7562, 0.5056, 0.3601], ["As", 0.125, 0.125, 0.3168], ["As", 0.375, 0.375, 0.3168], ["As", 0.125, 0.625, 0.3168], ["As", 0.375, 0.875, 0.3168], ["As", 0.625, 0.125, 0.3168], ["As", 0.875, 0.375, 0.3168], ["As", 0.625, 0.625, 0.3168], ["As", 0.875, 0.875, 0.3168], ["Ga", 0.0, 0.0, 0.2715], ["Ga", 0.25, 0.25, 0.2715], ["Ga", 0.0, 0.5, 0.2715], ["Ga", 0.25, 0.75, 0.2715], ["Ga", 0.5, 0.0, 0.2715], ["Ga", 0.75, 0.25, 0.2715], ["Ga", 0.5, 0.5, 0.2715], ["Ga", 0.75, 0.75, 0.2715], ["As", 0.125, 0.375, 0.2263], ["As", 0.375, 0.125, 0.2263], ["As", 0.125, 0.875, 0.2263], ["As", 0.375, 0.625, 0.2263], ["As", 0.625, 0.375, 0.2263], ["As", 0.875, 0.125, 0.2263], ["As", 0.625, 0.875, 0.2263], ["As", 0.875, 0.625, 0.2263], ["Ga", 0.0, 0.25, 0.181], ["Ga", 0.25, 0.0, 0.181], ["Ga", 0.0, 0.75, 0.181], ["Ga", 0.25, 0.5, 0.181], ["Ga", 0.5, 0.25, 0.181], ["Ga", 0.75, 0.0, 0.181], ["Ga", 0.5, 0.75, 0.181], ["Ga", 0.75, 0.5, 0.181], ["As", 0.125, 0.125, 0.1358], ["As", 0.375, 0.375, 0.1358], ["As", 0.125, 0.625, 0.1358], ["As", 0.375, 0.875, 0.1358], ["As", 0.625, 0.125, 0.1358], ["As", 0.875, 0.375, 0.1358], ["As", 0.625, 0.625, 0.1358], ["As", 0.875, 0.875, 0.1358], ["Ga", 0.9994, 0.0033, 0.0925], ["Ga", 0.2473, 0.2486, 0.0894], ["Ga", 0.004, 0.5024, 0.0883], ["Ga", 0.245, 0.7524, 0.0906], ["Ga", 0.4981, 0.0029, 0.0885], ["Ga", 0.7456, 0.2515, 0.0914], ["Ga", 0.5102, 0.4923, 0.0898], ["Ga", 0.7445, 0.7493, 0.0879], ["As", 0.135, 0.3785, 0.0423], ["As", 0.3672, 0.1249, 0.0399], ["As", 0.1141, 0.8819, 0.0442], ["As", 0.376, 0.6209, 0.0513], ["As", 0.6273, 0.3611, 0.0401], ["As", 0.8804, 0.1339, 0.0493], ["As", 0.6104, 0.8729, 0.0401], ["As", 0.8746, 0.6262, 0.0416], ["Ga", 0.9837, 0.2736, 0.0021], ["Ga", 0.2498, 0.9848, 0.9949], ["Ga", 0.9725, 0.7789, 0.9981], ["Ga", 0.2845, 0.4918, 0.9988], ["Ga", 0.4679, 0.2649, 0.9907], ["Ga", 0.7656, 0.9951, 0.0092], ["Ga", 0.4471, 0.7602, 0.9997], ["Ga", 0.7752, 0.4758, 0.9977], ["Hf", 0.9746, 0.5269, 0.6315], ["O", 0.2365, 0.0568, 0.9373], ["O", 0.4117, 0.4119, 0.9715], ["O", 0.2293, 0.1705, 0.7906], ["O", 0.661, 0.0523, 0.6295], ["O", 0.6023, 0.6548, 0.8855], ["Hf", 0.9775, 0.9032, 0.8425], ["O", 0.1198, 0.4486, 0.6629], ["O", 0.8043, 0.272, 0.8984], ["Al", 0.6819, 0.2062, 0.6251], ["O", 0.0129, 0.882, 0.6054], ["O", 0.3013, 0.3666, 0.8439], ["O", 0.0185, 0.3897, 0.5951], ["O", 0.8987, 0.3902, 0.9715], ["O", 0.9877, 0.997, 0.9002], ["O", 0.4228, 0.2761, 0.5302], ["Al", 0.8386, 0.9555, 0.9248], ["Hf", 0.8934, 0.0549, 0.6199], ["O", 0.3986, 0.7209, 0.8209], ["O", 0.7953, 0.0095, 0.5686], ["Hf", 0.1106, 0.2868, 0.6312], ["Hf", 0.4281, 0.7577, 0.8877], ["O", 0.2413, 0.2596, 0.6862], ["Hf", 0.9515, 0.346, 0.9054], ["O", 0.9747, 0.3757, 0.8393], ["O", 0.3011, 0.8318, 0.9802], ["O", 0.0106, 0.7263, 0.8477], ["O", 0.9709, 0.9925, 0.5137], ["Hf", 0.7034, 0.74, 0.7681], ["Hf", 0.5901, 0.1901, 0.7359], ["Hf", 0.9574, 0.5448, 0.8211], ["O", 0.6769, 0.6377, 0.4751], ["O", 0.6629, 0.0323, 0.7104], ["Al", 0.3657, 0.1379, 0.5521], ["Hf", 0.8268, 0.0444, 0.7438], ["O", 0.6276, 0.6411, 0.5695], ["Al", 0.964, 0.6912, 0.9008], ["Al", 0.1515, 0.7278, 0.6891], ["O", 0.8836, 0.4626, 0.7657], ["O", 0.584, 0.8576, 0.5864], ["O", 0.1051, 0.1121, 0.4651], ["O", 0.3622, 0.4847, 0.7615], ["O", 0.4701, 0.2159, 0.7882], ["O", 0.7287, 0.8267, 0.6504], ["O", 0.5577, 0.8173, 0.7507], ["O", 0.2692, 0.061, 0.6468], ["Al", 0.4511, 0.8034, 0.6115], ["O", 0.4555, 0.9783, 0.8061], ["O", 0.7999, 0.6507, 0.8202], ["O", 0.8868, 0.3877, 0.4679], ["Hf", 0.2572, 0.4511, 0.7073], ["O", 0.5714, 0.2712, 0.6572], ["O", 0.4515, 0.0262, 0.5246], ["O", 0.8151, 0.8629, 0.7408], ["Hf", 0.4723, 0.2997, 0.8505], ["O", 0.0649, 0.643, 0.575], ["O", 0.0648, 0.7999, 0.7288], ["O", 0.2702, 0.2751, 0.595], ["Hf", 0.0663, 0.14, 0.528], ["O", 0.3876, 0.5618, 0.8847], ["Hf", 0.9264, 0.3218, 0.7273], ["O", 0.8569, 0.862, 0.4679], ["O", 0.6538, 0.8248, 0.8284], ["O", 0.6785, 0.5298, 0.9573], ["O", 0.8465, 0.9734, 0.8099], ["Al", 0.7145, 0.752, 0.5965], ["Al", 0.695, 0.5728, 0.5267], ["O", 0.0466, 0.7465, 0.9447], ["O", 0.1441, 0.5188, 0.8181], ["Al", 0.3242, 0.9008, 0.5278], ["O", 0.0265, 0.2139, 0.9493], ["Hf", 0.6082, 0.0293, 0.5653], ["Hf", 0.8856, 0.7917, 0.6848], ["O", 0.2007, 0.2718, 0.5121], ["O", 0.8379, 0.7963, 0.896], ["O", 0.5481, 0.4912, 0.5154], ["Hf", 0.1409, 0.174, 0.7317], ["Al", 0.4359, 0.8337, 0.7836], ["Al", 0.4771, 0.5625, 0.5685], ["O", 0.8053, 0.485, 0.5462], ["O", 0.7994, 0.6615, 0.7163], ["O", 0.6639, 0.9714, 0.5054], ["O", 0.6378, 0.5206, 0.6634], ["O", 0.1124, 0.9347, 0.8082], ["Al", 0.1575, 0.89, 0.7584], ["Al", 0.9538, 0.7494, 0.5825], ["Hf", 0.6517, 0.0041, 0.8304], ["Al", 0.7237, 0.7219, 0.8631], ["O", 0.2336, 0.0353, 0.5464], ["O", 0.3931, 0.4049, 0.6676], ["Al", 0.8211, 0.9245, 0.5197], ["Hf", 0.3416, 0.9536, 0.6939], ["O", 0.4563, 0.9292, 0.9002], ["Hf", 0.3269, 0.5448, 0.8265], ["Al", 0.2094, 0.7271, 0.9466], ["O", 0.9314, 0.237, 0.5337], ["Al", 0.5715, 0.3312, 0.54], ["O", 0.4361, 0.1121, 0.7033], ["O", 0.3026, 0.5166, 0.5465], ["O", 0.259, 0.7649, 0.8966], ["O", 0.2261, 0.8423, 0.6599], ["O", 0.4804, 0.8824, 0.6612], ["Hf", 0.3889, 0.2116, 0.6497], ["Hf", 0.1448, 0.3197, 0.8214], ["Al", 0.5331, 0.4265, 0.6453], ["O", 0.2446, 0.6183, 0.7043], ["Hf", 0.1818, 0.952, 0.6085], ["O", 0.8532, 0.6716, 0.6182], ["Hf", 0.6656, 0.1757, 0.9143], ["O", 0.0244, 0.6777, 0.6643], ["O", 0.447, 0.1142, 0.5992], ["O", 0.5057, 0.4543, 0.8225], ["O", 0.7759, 0.2345, 0.7228], ["Al", 0.517, 0.4714, 0.7676], ["O", 0.6193, 0.5839, 0.7578], ["O", 0.8659, 0.8907, 0.9772], ["O", 0.2313, 0.761, 0.5155], ["O", 0.388, 0.8685, 0.4768], ["O", 0.4917, 0.1529, 0.9446], ["O", 0.3315, 0.8704, 0.5836], ["O", 0.7357, 0.0134, 0.8863], ["O", 0.6891, 0.1105, 0.7823], ["O", 0.1826, 0.0094, 0.7233], ["Hf", 0.73, 0.4994, 0.7139], ["Al", 0.8411, 0.3542, 0.5218], ["Hf", 0.5336, 0.5225, 0.9252], ["O", 0.2061, 0.5836, 0.963], ["O", 0.5623, 0.3496, 0.9031], ["O", 0.6962, 0.3053, 0.5014], ["O", 0.9737, 0.1532, 0.7568], ["O", 0.0627, 0.1116, 0.5997], ["O", 0.8985, 0.9826, 0.6795], ["Al", 0.6299, 0.9408, 0.6667], ["O", 0.5198, 0.4208, 0.5891], ["O", 0.5966, 0.3709, 0.7369], ["O", 0.0948, 0.2247, 0.8749], ["Al", 0.1736, 0.6172, 0.5341], ["O", 0.7559, 0.0745, 0.958], ["O", 0.8331, 0.2114, 0.6285], ["Al", 0.0969, 0.1133, 0.9147], ["O", 0.5882, 0.156, 0.8581], ["O", 0.1161, 0.3508, 0.7535], ["Al", 0.367, 0.1082, 0.8091], ["O", 0.8241, 0.7891, 0.5524], ["O", 0.3114, 0.8538, 0.7497], ["O", 0.4242, 0.6559, 0.6074], ["O", 0.8785, 0.4418, 0.6787], ["Al", 0.388, 0.0641, 0.9117], ["O", 0.0229, 0.2256, 0.6824], ["O", 0.6379, 0.2157, 0.5713], ["O", 0.9382, 0.5394, 0.8914], ["O", 0.3607, 0.1458, 0.8644], ["O", 0.104, 0.5609, 0.4893], ["Al", 0.2935, 0.3609, 0.5453], ["O", 0.4645, 0.6848, 0.9491]]}, "definitions": "The barrier for holes is the channel's valence edge less the insulator's, and that for electrons is the insulator's conduction edge less the channel's. By our own rule, the glass's valence edge passes over one filled level for every 20 anions, which in oxides usually puts it 0.2 to 0.7 eV under the highest, and with nitrogen can put it further. Its conduction edge passes over up to as many empty levels that are spread over fewer than ten atoms.", "run_times": ["r²SCAN and HSE06 on the channel's crystal in our DFT code (8 atoms): 46 s on 16 vCPUs (Intel Xeon).", "melt, quench and vibrations of the glass with PET-MAD, 6 runs (110 atoms): 1,183 to 3,055 s each on 4 vCPUs (AMD EPYC, Intel Xeon).", "r²SCAN relaxation of the glass in our DFT code, 6 runs (110 atoms): 103 to 421 s each on 16 vCPUs (AMD EPYC, Intel Xeon).", "levels of the glass in our DFT code, once with HSE06 and twice with dielectric-dependent PBE0, 6 runs (110 atoms): 289 to 497 s each on 16 vCPUs (AMD EPYC).", "melt and quench of the insulator on the channel with PET-MAD, 10 runs (243 atoms): 482 to 1,352 s each on 16 vCPUs (AMD EPYC, Intel Xeon).", "r²SCAN relaxation of the stack in our DFT code, 10 runs (243 atoms): 328 to 723 s each on 16 vCPUs (AMD EPYC, Intel Xeon)."]}